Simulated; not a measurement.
{"formula": "Ga2Te5", "space_group": "Cmc2_1", "property": "lattice thermal conductivity", "of": {"temperature_K": 300}, "method": {"name": "the phonons' Boltzmann equation with three-phonon, four-phonon and isotope scattering, and wave-like tunnelling between branches, on forces from r²SCAN+rVV10", "program": "The DFT code, phono3py 4.13 and FourPhonon 1.3, with our own scripts for the force constants", "known_error": "In our test of r²SCAN+rVV10 near 300 K on 14 crystals of layers or chains, and none of molecules, it was typically a factor of 1.4 from the measured value, and mostly too high."}, "notes": ["The conductivity is a mean over directions, for the perfect lattice as it is at 0 K, whether or not that survives to this temperature.", "The force constants were fitted to the forces in 100 randomly displaced supercells, with Born charges found by perturbation theory with r²SCAN.", "Across weak bonds the value is the least sure: in three layered crystals, other random supercells moved it by 11 to 24%, and the ratio of the best direction to the worst by up to 37%.", "The strongest bonds set the cubic forces' share, which says little of a loosely held atom.", "The carriers' medians are weighted by the heat that each mode carries, and that of the free path needn't be the product of the other two. These medians follow whichever modes still carry the heat, so more scattering can raise them.", "The carriers' speed along a direction is only its part that way, and the figures that name no direction are of the mean.", "Branches are counted from the lowest at each wavevector.", "The phonons' mesh has 450 wavevectors, and a listed mode's share of the heat is that of all its equivalent wavevectors together. The modes nearest Γ also stand for the longer waves that the mesh misses, so their shares, and those of the lowest frequencies, depend on the mesh.", "Tunnelling between branches is in the conductivity, and is left out of the shares of the heat and of the medians.", "An element's sites are numbered in the order in which the structure lists them.", "Wavevectors q are in the reciprocal axes of the conventional cell.", "The values leave out spin–orbit coupling.", "The remaining notes are on the crystal's structure and ground state.", "Without spin–orbit coupling, a narrow gap in r²SCAN+rVV10 of a compound of Sb, Te, Hg or Tl can be too wide as well as too narrow."], "caution": "The crystal's structure or ground state is in some doubt; see the notes after the results.", "values": {"conductivity_W_per_m_K": 2.6, "conductivity_by_axis_W_per_m_K": {"a": 5.7, "b": 1.4, "c": 0.71}, "isotopically_pure_conductivity_W_per_m_K": 2.6, "conductivity_in_100_nm_grains_W_per_m_K": 1.9, "conductivity_by_axis_within_one_100_nm_grain_W_per_m_K": {"a": 4.3, "b": 0.89, "c": 0.42}, "frequency_below_which_heat_is_carried_in_100_nm_grains_cm-1": {"50%": 41, "90%": 95}, "percent_of_heat_by_the_lowest_three_branches_in_100_nm_grains": 35, "lattice_thermal_diffusivity_mm2_per_s": 2.1, "isochoric_heat_capacity_MJ_per_m3_K": 1.24, "heat_carriers": {"median_free_path_nm": 25, "median_speed_km_per_s": 1.3, "median_lifetime_ps": 19, "percent_of_heat_capacity_that_carries_half_the_heat": 3.3}, "heat_carriers_along_the_best_direction": {"median_speed_km_per_s": 1.2, "median_lifetime_ps": 16, "percent_of_heat_capacity_that_carries_half_the_heat": 3.8}, "heat_carriers_along_the_worst_direction": {"median_speed_km_per_s": 0.93, "median_lifetime_ps": 42, "percent_of_heat_capacity_that_carries_half_the_heat": 0.24}, "frequency_below_which_heat_is_carried_cm-1": {"50%": 34, "90%": 87}, "percent_of_heat_by_frequency_cm-1": {"0 to 20": 26, "20 to 40": 34, "40 to 60": 19, "60 to 80": 10, "80 to 100": 6, "100 to 120": 2, "over 120": 5}, "percent_of_heat_by_branch": {"1": 13, "2": 19, "3": 13, "4": 9, "5": 8, "6": 4, "7 to 42": 34}, "modes_that_carry_the_most_heat": [{"branch": 3, "at": "q = (1/15, 0, 0)", "equivalent_wavevectors": 2, "frequency_cm-1": 18, "speed_km_per_s": 3.1, "lifetime_ps": 78, "percent_of_heat": 2.1}, {"branch": 4, "at": "q = (1/15, 1/3, 1/5)", "equivalent_wavevectors": 8, "frequency_cm-1": 26, "speed_km_per_s": 2.5, "lifetime_ps": 33, "percent_of_heat": 2.1}, {"branch": 2, "at": "q = (1/15, 0, 0)", "equivalent_wavevectors": 2, "frequency_cm-1": 10, "speed_km_per_s": 1.8, "lifetime_ps": 200, "percent_of_heat": 1.9}, {"branch": 3, "at": "q = (1/15, 0, 1/5)", "equivalent_wavevectors": 4, "frequency_cm-1": 19, "speed_km_per_s": 2.8, "lifetime_ps": 45, "percent_of_heat": 1.7}, {"branch": 4, "at": "q = (1/15, 1/3, 0)", "equivalent_wavevectors": 4, "frequency_cm-1": 25, "speed_km_per_s": 2.7, "lifetime_ps": 37, "percent_of_heat": 1.7}, {"branch": 2, "at": "q = (0, 1/3, 0)", "equivalent_wavevectors": 2, "frequency_cm-1": 12, "speed_km_per_s": 1.7, "lifetime_ps": 130, "percent_of_heat": 1.5}, {"branch": 3, "at": "q = (0, 1/3, 0)", "equivalent_wavevectors": 2, "frequency_cm-1": 16, "speed_km_per_s": 2.2, "lifetime_ps": 78, "percent_of_heat": 1.5}, {"branch": 3, "at": "q = (0, 1/3, 1/5)", "equivalent_wavevectors": 4, "frequency_cm-1": 19, "speed_km_per_s": 2.1, "lifetime_ps": 50, "percent_of_heat": 1.3}], "heat_capacity_weighted_anharmonic_linewidth_percent_of_frequency": 1.5, "cubic_forces_at_classical_thermal_displacements_percent_of_harmonic": 19, "four_phonon_percent_of_heat_carrying_phonons_scattering": 11, "tunnelling_percent_of_conductivity": 3}, "structure": {"cell": {"a": 4.163, "b": 16.073, "c": 13.551}, "sites": [["Ga", "4a", 0, 0.0042, 0], ["Ga", "4a", 0, 0.3868, 0.343], ["Te", "4a", 0, 0.014, 0.802], ["Te", "4a", 0, 0.1442, 0.5707], ["Te", "4a", 0, 0.239, 0.2692], ["Te", "4a", 0, 0.3083, 0.9193], ["Te", "4a", 0, 0.3969, 0.5416]], "relaxed_in": "r²SCAN+rVV10", "starting_structure": "a guess, made by putting other elements into another crystal's structure, and relaxing or resizing it with learned potentials"}, "ground_state": {"method": "r²SCAN+rVV10", "program": "dft", "energy_above_hull_meV_per_atom": 8, "magnetic_order": "none"}, "notes_on_the_results": {"notes": ["The conductivity would be 14% higher without four-phonon scattering, and 6% lower in the relaxation-time approximation.", "Our own correction for the longest sound waves, which phono3py's mesh samples poorly, gives 9% of the conductivity.", "The grains' walls are taken to scatter every phonon. The conductivity in grains includes 0.07 W/(m K) of tunnelling, which was calculated again with the walls' scattering added to the modes' widths. The values by axis within one grain include tunnelling.", "By the fitted force constants, the lowest optical mode at Γ is 17 cm⁻¹, moving the atoms mostly along a, with 79% of its kinetic energy on Te (22% on Te4 and 19% on Te1) and 21% on Ga (10% on Ga1 and 10% on Ga2); and the lowest mode of the waves that double the cell, at q = (0, 0, 1/2), is 12 cm⁻¹, moving the atoms mostly along a, with 80% of its kinetic energy on Te (20% on Te4 and 18% on Te1) and 20% on Ga. Under 40 cm⁻¹ the fit can be off by tens of cm⁻¹, and can hide a weak instability. A mode can be low because its atoms are heavy, so these shares needn't show which atom is held most loosely.", "A separate calculation of its harmonic spectrum, by frozen waves, found no imaginary mode at its own wavevectors.", "The remaining notes are on the crystal's structure and ground state.", "The crystal lies 8 meV per atom above another structure of this formula, one from the Materials Project in space group I4/m."]}, "run_times": {"this_property": ["Drawing of randomly displaced supercells: 1 s on 4 vCPUs (AMD EPYC).", "r²SCAN+rVV10 single point, 104 runs: from 18 s (42 atoms, 2×2×2 k-mesh) to 2.9 min (70 atoms, 12 k-points) on 16 vCPUs, summing to 1.8 h.", "r²SCAN DFPT permittivity and Born charges with their ground state (14 atoms, 81 k-points, 144-point k-mesh for the density and further k-points of its own for the field's response): 1.8 min on 16 vCPUs (AMD EPYC).", "phono3py and FourPhonon, phonon Boltzmann transport with three-phonon scattering and randomly sampled four-phonon processes, after a fit of force constants to given forces (14 atoms, 450 three-phonon q-points): 3.4 min on 16 vCPUs (AMD EPYC).", "Together these used 30 vCPU-hours."]}}